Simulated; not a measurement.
{"formula": "Zr8Mn", "space_group": "I4/mmm", "property": "optical response and colour of a metal", "method": {"name": "r²SCAN", "program": "dft", "known_error": "In our tests on 21 metals, its reflectance near 633 nm missed the measured one by 4 percentage points in the median, but by 19 to 28 in copper, TiN and AuAl₂, and in an earlier test by 38 in VN."}, "notes": ["The spectrum is that of independent particles, without local fields or spin–orbit coupling. The free electrons' damping isn't calculated, but taken as 0.1 eV. The transitions between bands are smeared by 0.1 eV, and their lifetimes, which would smooth peaks and dips, are left out.", "A reflectance is a flat surface's at normal incidence, and the colour is that of its mirror reflection in daylight. They and ε are means over polarisations. The film is free-standing and has that mean ε, and the sunlight is AM1.5G. The sphere is far smaller than the wavelength, and a value for a range is a mean over photon energy.", "These are the figures of the magnetic order that is given, and can change much with that order. The plasma energy and colour can be far off if the moments are false.", "The lowest plasmon is taken as the first energy at which ε₁ rises through zero with an ε₂ under 2, or under 5 if that zero is sharp. The strongest peak of energy loss can lie far higher. Over 8 eV ε₁ often grazes zero, so the plasmon can be many eV wide, and another zero could have counted. Its energy hasn't been tested against measurement.", "The remaining notes are on the crystal's structure and ground state.", "r²SCAN can give a metal moments that are too large, or that the real one lacks, and can choose the wrong order."], "structure": {"cell": {"a": 9.555, "c": 4.439}, "sites": [["Zr", "8h", 0.336, 0.336, 0], ["Zr", "8i", 0.3319, 0, 0], ["Mn", "2a", 0, 0, 0]], "relaxed_in": "r²SCAN", "starting_structure": "a calculated one from the Alexandria database"}, "values": {"unscreened_plasma_energy_of_free_electrons_eV": 3.48, "least_unscreened_plasma_energy_over_polarisations_eV": 3.39, "polarisation_of_plasmon_and_onset": "none, as they are those of the mean ε", "lowest_plasmon_eV": 16.17, "interband_onset_eV": null, "reflectance_percent": {"450 nm": 54, "550 nm": 55, "633 nm": 59, "650 nm": 60}, "permittivity_at_633_nm": {"ε1": -5.4, "ε2": 20}, "interband_ε2": {"0.5 eV": 101, "0.75 eV": 55, "1 eV": 46, "1.25 eV": 35, "1.5 eV": 27, "2 eV": 19, "3 eV": 15, "5 eV": 7.6}, "plasmonic_quality_−ε1/ε2_at_633_nm": 0.27, "colour_CIELAB": {"L*": 79, "a*": 3, "b*": 1, "C*": 3}, "sunlight_absorbed_by_an_opaque_piece_percent": 36, "daylight_through_a_10_nm_film_percent": 24, "width_of_hyperbolic_range_eV": 0.0, "absorption_of_a_small_sphere_in_water_um2_per_um3": {"400 to 700 nm": 15, "700 to 1350 nm": 4.5}, "mean_interband_ε2_from_800_to_2500_nm": 48}, "ground_state": {"method": "r²SCAN", "program": "dft", "energy_above_hull_meV_per_atom": 92, "magnetic_order": "ferromagnetic"}, "notes_on_the_results": {"notes": ["The free electrons' plasma energy is 3.48 eV (3.4 across c and 3.7 along c). With the transitions between bands, the lowest plasmon lies at 16.17 eV, where the mean ε₁ rises through zero and ε₂, with the free electrons' part, is 0.46.", "The mean ε₂ of the transitions between bands is already over 1 at 0.3 eV, the lowest energy that is looked at, so no onset is given. A clear window, in which it stays under 1 just above the plasmon, is looked for only where the plasmon lies under 5 eV.", "The absorption of a small sphere of it in water has no strong, clear peak between 0.5 and 5 eV, but rises to 65 μm² per μm³ by 5 eV. The sphere's plasmon needs ε₁ near −3.5 and a small ε₂."]}, "run_times": {"this_property": ["r²SCAN single point with independent-particle optics (9 atoms, 648 k-points, 161 bands, k·p interpolation between the k-points, spin-polarised): 2.4 min on 16 vCPUs (Intel Xeon)."]}}